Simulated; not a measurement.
{"formula": "Lu4Hf3O12", "space_group": "P-1", "property": "effective masses", "method": {"name": "r²SCAN without spin–orbit coupling or phonons, as the bare bands' conductivity masses, averaged over each edge's carriers at 300 K", "program": "The DFT code and BoltzTraP2 26.3.1", "known_error": "We have no test on bands as narrow as its holes', whose masses depend strongly on the functional, and whose real carriers often hop as small polarons, while in our tests the electrons' masses of 12 semiconductors were 8% off HSE06's."}, "notes": ["A carrier's mass is the harmonic mean over directions.", "The distance to the next band is the least at one k-point, among the states within 0.1 eV of the edge.", "A density-of-states mass gives the effective density of states at 300 K, and can lie under the conductivity mass where a band isn't parabolic.", "r²SCAN puts lutetium's filled 4f level too high, so it may form the valence top here or mix into it, where a real crystal's doesn't.", "Coordinates of k are in the reciprocal axes of the conventional cell.", "The remaining notes are on the crystal's structure and ground state.", "The gap in r²SCAN is typically 20 to 30% too narrow, by our tests.", "With spin–orbit coupling a gap in r²SCAN is usually too narrow, so it needn't be nearer the real one than the gap without."], "caution": "Some of these results are doubtful; see the notes after them.", "values": {"electron_mass_mₑ": 1.6, "electron_masses_by_direction_mₑ": {"at 7° from [01−1]": 1.1, "at 25° from [1−10]": 1.5, "at 28° from the normal to the bc plane": 3.0}, "electron_density_of_states_mass_mₑ": 1.3, "effective_density_of_conduction_states_at_300_K_per_cm3": 3.8e+19, "conduction_bottom_at": "Γ", "distance_to_the_next_conduction_band_eV": 0.19, "hole_mass_mₑ": 12, "hole_masses_by_direction_mₑ": {"at 23° from [11−1]": 9.1, "at 17° from [101]": 14, "at 20° from b": 16}, "hole_density_of_states_mass_mₑ": 11, "effective_density_of_valence_states_at_300_K_per_cm3": 9.7e+20, "valence_top_at": "near k = (0.24, 0.23, −0.34)", "distance_to_the_next_valence_band_eV": 0.0}, "structure": {"cell": {"a": 6.264, "b": 6.342, "c": 12.571, "alpha": 99.37, "beta": 99.27, "gamma": 99.38}, "sites": [["Lu", "2i", 0.1112, 0.1346, 0.403], ["Lu", "2i", 0.1888, 0.3897, 0.6822], ["Lu", "2i", 0.2014, 0.3893, 0.1817], ["Lu", "2i", 0.3584, 0.6904, 0.9468], ["Hf", "2i", 0.1084, 0.143, 0.9059], ["Hf", "2i", 0.3536, 0.6744, 0.4468], ["Hf", "2i", 0.4931, 0.9942, 0.7478], ["O", "2i", 0.0701, 0.4158, 0.8419], ["O", "2i", 0.0694, 0.8314, 0.9626], ["O", "2i", 0.0886, 0.8195, 0.4623], ["O", "2i", 0.0898, 0.4306, 0.3424], ["O", "2i", 0.1787, 0.0564, 0.7146], ["O", "2i", 0.1824, 0.0387, 0.2037], ["O", "2i", 0.3141, 0.4085, 0.0309], ["O", "2i", 0.3267, 0.4248, 0.5357], ["O", "2i", 0.4216, 0.6944, 0.2908], ["O", "2i", 0.4246, 0.681, 0.7783], ["O", "2i", 0.4279, 0.0813, 0.9066], ["O", "2i", 0.4662, 0.1081, 0.4113]], "relaxed_in": "r²SCAN", "starting_structure": "a calculated one from the Materials Project"}, "ground_state": {"method": "r²SCAN", "program": "dft", "energy_above_hull_meV_per_atom": 0, "magnetic_order": "none"}, "notes_on_the_results": {"notes": ["HSE06 puts the valence top at Γ, so the holes' masses may differ from these.", "The remaining notes are on the crystal's structure and ground state.", "The ground state's band edges weren't searched for again with spin–orbit coupling, so its gap with that may be too wide."]}, "run_times": {"this_property": ["r²SCAN single point with band energies, 6 runs (38 atoms, 24 k-points): from 11 s (bands at 1 k-point) to 2.8 min (bands at 320 k-points) on 16 vCPUs (AMD EPYC), summing to 8.7 min.", "BoltzTraP2, band interpolation and Boltzmann transport (38 atoms, 14 bands, 481 irreducible k-points): 11 s on 4 vCPUs (AMD EPYC).", "Together these used 2.3 vCPU-hours."]}}